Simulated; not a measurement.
{"formula": "InV2Cl6", "space_group": "P-31m", "property": "orbital make-up of the electronic states", "method": {"name": "r²SCAN+U+rVV10 (U = 1 eV on V), with Löwdin's projections of the states", "program": "our DFT code", "known_error": "In our tests on eleven compounds of Cr to Ni, VASP's U, which acts on other orbitals than our DFT code's, gave the d states 1 to 9 points more of the valence edge, in one made the lowest empty state another band's, and moved the d states' centre up by up to 0.4 eV and the anion's p down by up to 0.6 in the five where those were compared, while another choice of orbitals often changes a share by 10 to 60% of itself."}, "notes": ["Our DFT code projects the states on free atoms' orbitals, made orthogonal by Löwdin's method, and our own script averages over energy, so counts and shares are approximate.", "A shell's centre is the mean energy of the middle 80% of its filled states, over all its element's atoms, and its marks are the means around their 10% and 90% points. Its count includes its share of the bonds, so a formally empty shell has one too.", "Energies are from the Fermi level, and states are counted down to −17 eV. A shell may have gaps between its marks, so its centre is a mean and needn't be a level. Weight in a distant band can pull a mark far out, and the centre too.", "The U lowers the filled states of the shell that it acts on and raises the empty ones, so these figures depend on its size.", "Densities of states are of both spins, and are converged to about 5%, except beside narrow peaks and in dips. Those at the Fermi level are averaged over about 0.1 eV, so beside a steep edge they take in its tail.", "The rest of the states lies in shells that aren't named, such as most elements' outer s, or in no orbital, as between the atoms. Most metals' empty p shells aren't projected on, so their neighbours' counts and shares take in part of that weight.", "These states are calculated without spin–orbit coupling, which would split In 5p.", "The remaining notes are on the crystal's structure and ground state.", "r²SCAN+U+rVV10 can choose the wrong magnetic order, or give one to a crystal that really has none."], "caution": "The crystal's structure or ground state is in some doubt; see the notes after the results.", "structure": {"cell": {"a": 6.381, "c": 5.977}, "sites": [["In", "1a", 0, 0, 0], ["V", "2d", "1/3", "2/3", 0.5], ["Cl", "6k", 0.3654, 0, 0.2658]], "relaxed_in": "r²SCAN+U+rVV10 (U = 1 eV on V)", "starting_structure": "a calculated one from the Alexandria database"}, "values": {"filled_shells": {"In 5s": {"electrons_per_atom": 1.5, "centre_eV": -3.52, "lower_mark_eV": -8.0, "upper_mark_eV": -0.3}, "In 5p": {"electrons_per_atom": 1.1, "centre_eV": null, "lower_mark_eV": null, "upper_mark_eV": -3.4}, "V 3d": {"electrons_per_atom": 3.6, "centre_eV": -1.46, "lower_mark_eV": -4.9, "upper_mark_eV": -0.4}, "Cl 3p": {"electrons_per_atom": 5.5, "centre_eV": -4.13, "lower_mark_eV": -5.6, "upper_mark_eV": -2.8}}, "states_at_the_fermi_level_per_eV_per_atom": 0.042, "mean_states_per_eV_per_atom_in_ranges_from_the_fermi_level": {"−1.5 to 0 eV": 0.52, "−0.3 to 0 eV": 0.095, "0 to 0.3 eV": 0.096, "0 to 1.5 eV": 0.074}, "shares_at_the_fermi_level_percent": {"In 5s": 48, "Cl 3p": 33, "V 3d": 11, "the rest": 7}, "states_at_the_fermi_level_per_eV_per_atom_of_its_element": {"In 5s": 0.18, "In 5p": 0.001, "V 3d": 0.02, "Cl 3p": 0.021}}, "ground_state": {"method": "r²SCAN+U+rVV10", "program": "our DFT code", "energy_above_hull_meV_per_atom": 81, "magnetic_order": "ferromagnetic"}, "notes_on_the_results": {"notes": ["Part of In 5p lies far down, among the s bands, which pull its lower mark down to −16.4 eV, and can pull its centre too, which comes out at −8.00 eV, so neither is given as a value.", "Within 1.5 eV of the Fermi level the density of states, per eV and atom and averaged over about 0.1 eV, is highest (1.43) at −0.40 eV. It stays above half of that from −0.88 to −0.28 eV. Within 1.5 eV of the Fermi level it is lowest (0.000) at the upper end of that range.", "The remaining notes are on the crystal's structure and ground state.", "The electrons with a U may settle in several states, and this is the lowest that a search found in this cell.", "The crystal comes out as a metal with its U, which suits insulators: a U favours moments, and an order of charges or orbitals that would open a gap can be missed."]}, "run_times": {"this_property": ["Our DFT code, r²SCAN+U+rVV10 single point with density of states (9 atoms, 294 k-points, 1,584-point k-mesh for the density of states, spin-polarised): 93 s on 16 vCPUs (Intel Xeon)."]}}